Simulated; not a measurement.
{"formula": "Ba2RhZn3Sn4", "space_group": "P-4m2", "property": "orbital make-up of the electronic states", "method": {"name": "r²SCAN, with Löwdin's projections of the states", "program": "our DFT code", "known_error": "In our tests on 61 crystals, our DFT code and VASP agreed within 0.05 eV on a centre and 1 point on a share nine times in ten, but another choice of orbitals often changes a share by 10 to 60% of itself, and typically moves a centre by 0.1 eV, or by 0.3 for an early metal's d and 0.7 for a metal's p."}, "notes": ["Our DFT code projects the states on free atoms' orbitals, made orthogonal by Löwdin's method, and our own script averages over energy, so counts and shares are approximate.", "A shell's centre is the mean energy of the middle 80% of its filled states, over all its element's atoms, and its marks are the means around their 10% and 90% points. Its count includes its share of the bonds, so a formally empty shell has one too.", "In our tests against measurement (in arXiv:1505.05245 and arXiv:2007.11150), r²SCAN put the d states of Zn and Cd 1.6 to 3.2 eV too high.", "Energies are from the Fermi level, and states are counted down to −12 eV, or −17 for Ba 5p, Zn 3d, Sn 5s and Sn 5p. A shell may have gaps between its marks, so its centre is a mean and needn't be a level. Weight in a distant band can pull a mark far out, and the centre too.", "Densities of states are of both spins, and are converged to about 5%, except beside narrow peaks and in dips. Those at the Fermi level are averaged over about 0.1 eV, so beside a steep edge they take in its tail.", "The rest of the states lies in shells that aren't named, such as most elements' outer s, or in no orbital, as between the atoms. Most metals' empty p shells aren't projected on, so their neighbours' counts and shares take in part of that weight.", "The empty d shell of Ba is projected on for the shares, and not for the counts.", "The d shell of Ba is wide enough to take in part of the neighbours' states, so its weight at the Fermi level can be too high.", "These states are calculated without spin–orbit coupling, which would split Ba 5p and Sn 5p."], "values": {"filled_shells": {"Ba 5p": {"electrons_per_atom": 6.0, "centre_eV": -13.71, "lower_mark_eV": -13.8, "upper_mark_eV": -13.2}, "Rh 4d": {"electrons_per_atom": 8.6, "centre_eV": -1.89, "lower_mark_eV": -3.2, "upper_mark_eV": -0.6}, "Zn 3d": {"electrons_per_atom": 10.0, "centre_eV": -7.63, "lower_mark_eV": -7.9, "upper_mark_eV": -7.3}, "Sn 5s": {"electrons_per_atom": 1.7, "centre_eV": -7.38, "lower_mark_eV": -9.3, "upper_mark_eV": -3.0}, "Sn 5p": {"electrons_per_atom": 3.4, "centre_eV": -2.61, "lower_mark_eV": -6.4, "upper_mark_eV": -0.6}}, "states_at_the_fermi_level_per_eV_per_atom": 0.53, "mean_states_per_eV_per_atom_in_ranges_from_the_fermi_level": {"−1.5 to 0 eV": 0.57, "−0.3 to 0 eV": 0.54, "0 to 0.3 eV": 0.44, "0 to 1.5 eV": 0.33}, "shares_at_the_fermi_level_percent": {"Sn 5p": 40, "Ba 5d": 21, "Rh 4d": 20, "Sn 5s": 5, "Zn 3d": 1, "the rest": 13}, "states_at_the_fermi_level_per_eV_per_atom_of_its_element": {"Ba 5d": 0.57, "Rh 4d": 1.06, "Zn 3d": 0.012, "Sn 5s": 0.073, "Sn 5p": 0.54}}, "structure": {"cell": {"a": 4.771, "c": 11.035}, "sites": [["Ba", "2g", 0, 0.5, 0.2397], ["Rh", "1a", 0, 0, 0], ["Zn", "1b", 0.5, 0.5, 0], ["Zn", "2g", 0, 0.5, 0.6376], ["Sn", "1c", 0.5, 0.5, 0.5], ["Sn", "1d", 0, 0, 0.5], ["Sn", "2g", 0, 0.5, 0.8859]], "relaxed_in": "r²SCAN", "starting_structure": "a calculated one from the Alexandria database"}, "ground_state": {"method": "r²SCAN", "program": "our DFT code", "energy_above_hull_meV_per_atom": 109, "magnetic_order": "none"}, "notes_on_the_results": {"notes": ["Within 1.5 eV of the Fermi level the density of states, per eV and atom and averaged over about 0.1 eV, is highest (0.79) at −1.20 eV. Within 1.5 eV of the Fermi level it is lowest (0.22) at +1.35 eV."]}, "run_times": {"this_property": ["Our DFT code, r²SCAN single point with density of states, 2 runs (10 atoms, 256 k-points, 1,176-point k-mesh for the density of states): 57 to 89 s each on 16 vCPUs (Intel Xeon).", "Of these, the runs added for the analysis of the shells (methods run: r²SCAN) used 15 vCPU-minutes.", "Of these, the runs added for the analysis of the Fermi level (methods run: r²SCAN) used 24 vCPU-minutes.", "A calculation may also rest on runs that weren't added for it."]}}